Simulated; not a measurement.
{"formula": "K2PuW3O12", "space_group": "R-3m", "property": "orbital make-up of the electronic states", "method": {"name": "r²SCAN+U (U = 1 eV on Pu and 3 eV on W), with Löwdin's projections of the states", "program": "dft", "known_error": "We haven't tested it with a U on an f shell, and without a U another choice of orbitals often changes a share by 10 to 60% of itself, and typically moves a centre by 0.1 eV, or by 0.3 for an early metal's d and 0.7 for a metal's p."}, "notes": ["The DFT code projects the states on free atoms' orbitals, made orthogonal by Löwdin's method, and our own script averages over energy, so counts and shares are approximate.", "A shell's centre is the mean energy of the middle 80% of its filled states, over all its element's atoms, and its marks are the means around their 10% and 90% points. Its count includes its share of the bonds, so a formally empty shell has one too.", "What a shell has below the lowest energy that is counted, as in the 2s bands of N, O and F, is left out, so its count can be short.", "Energies are from the valence-band top, and states are counted down to −12 eV, or −17 for K 3p. A shell may have gaps between its marks, so its centre is a mean and needn't be a level. Weight in a distant band can pull a mark far out, and the centre too.", "The U lowers the filled states of the shell that it acts on and raises the empty ones, so these figures depend on its size.", "In reality the 5f states of Pu are much changed by spin–orbit coupling and by correlation, which are left out, so their figures are only a rough guide.", "The shares of the highest filled and the lowest empty state are means over any states that are degenerate with them. Those within 0.3 eV can differ, since a flatter band nearby can outweigh that state.", "The rest of the states lies in shells that aren't named, such as most elements' outer s, or in no orbital, as between the atoms. Most metals' empty p shells aren't projected on, so their neighbours' counts and shares take in part of that weight.", "The d shell of Pu is wide enough to take in part of the neighbours' states, so its weight in the filled states can be too high.", "These states are calculated without spin–orbit coupling, which would split W 5d.", "The remaining notes are on the crystal's structure and ground state.", "With spin–orbit coupling a gap in r²SCAN+U is usually too narrow, so it needn't be nearer the real one than the gap without.", "r²SCAN+U can choose the wrong magnetic order, or give one to a crystal that really has none."], "caution": "The crystal's structure or ground state is in some doubt; see the notes after the results.", "values": {"filled_shells": {"K 3p": {"electrons_per_atom": 6.0, "centre_eV": -12.84, "lower_mark_eV": -12.9, "upper_mark_eV": -12.8}, "Pu 6d": {"electrons_per_atom": 1.4, "centre_eV": -3.49, "lower_mark_eV": -5.4, "upper_mark_eV": -1.7}, "Pu 5f": {"electrons_per_atom": 4.7, "centre_eV": -1.27, "lower_mark_eV": -3.1, "upper_mark_eV": -0.2}, "W 5d": {"electrons_per_atom": 2.9, "centre_eV": -4.93, "lower_mark_eV": -6.9, "upper_mark_eV": -2.9}, "O 2p": {"electrons_per_atom": 4.8, "centre_eV": -3.05, "lower_mark_eV": -5.7, "upper_mark_eV": -1.2}}, "shares_within_0.3_eV_of_the_valence_band_top_percent": {"Pu 5f": 61, "O 2p": 33, "W 5d": 3, "the rest": 3}, "shares_within_0.3_eV_of_the_conduction_band_bottom_percent": {"Pu 5f": 73, "W 5d": 18, "O 2p": 7, "the rest": 2}, "shares_of_the_highest_filled_state_percent": {"Pu 5f": 62, "O 2p": 33, "W 5d": 2, "the rest": 3}, "shares_of_the_lowest_empty_state_percent": {"Pu 5f": 79, "W 5d": 16, "O 2p": 3, "the rest": 1}}, "structure": {"cell": {"a": 7.378, "c": 18.616}, "sites": [["K", "6c", 0, 0, 0.3441], ["Pu", "3a", 0, 0, 0], ["W", "9d", 0.5, 0, 0.5], ["O", "18h", 0.1207, 0.8793, 0.1784], ["O", "18h", 0.1442, 0.8558, 0.9336]], "relaxed_in": "r²SCAN+U (U = 1 eV on Pu and 3 eV on W)", "starting_structure": "a calculated one from the Alexandria database"}, "ground_state": {"method": "r²SCAN+U", "program": "dft", "energy_above_hull_meV_per_atom": 80, "magnetic_order": "antiferromagnetic"}, "notes_on_the_results": {"notes": ["The highest energy at which K 3p holds most of the states is −12.78 eV, and the next band begins 5.20 eV above that.", "The remaining notes are on the crystal's structure and ground state.", "The ground state's moments on plutonium are the spins alone, without the orbital moments that spin–orbit coupling brings. The real moments on plutonium, and their order, may be quite different, or they may vanish.", "The spins lie 7.4 Å or more apart and hardly couple, so they would be paramagnetic at all but the lowest temperatures.", "An order of the f orbitals strains the crystal by up to 1.0% and shifts atoms by up to 0.10 Å, which is averaged out in the structure that is given.", "The electrons with a U may settle in several states, and this is the lowest that a search found in this cell. An order of f orbitals can distort a crystal far more here than it really does.", "The ground state's band edges weren't searched for again with spin–orbit coupling, so its gap with that may be too wide."]}, "run_times": {"this_property": ["r²SCAN+U single point with density of states (36 atoms, 4×4×4 k-mesh, 9×9×9 k-mesh for the density of states, spin-polarised): 5.7 min on 16 vCPUs (Intel Xeon)."]}}